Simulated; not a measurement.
{"formula": "Ni3S2", "space_group": "R32", "property": "relaxed structure and ground state", "method": {"name": "PBE+D3", "program": "dft", "in_general": "The crystal is relaxed with density functional theory in a plane-wave PAW code, using PBE+D3, with spin. That is PBE, a GGA functional, with the D3(BJ) correction for dispersion forces. DFT starts from a learned potential's guess (PET-MAD or PET-OMat) where that lies near the starting structure, and from the starting structure too where the guess goes far. A few collinear magnetic orders are tried wherever a moment survives, and the relaxation keeps the starting symmetry unless such an order lowers it. All this is at 0 K, for perfectly ordered crystals, without zero-point energy, spin–orbit coupling or a Hubbard U."}, "caution": "Some of these results are doubtful; see the notes after them.", "values": {"volume_Å3_per_atom": 13.03, "density_g_per_cm3": 6.12, "formation_energy_eV_per_atom": -0.431, "band_gap_eV": 0.0, "magnetic_order": "none"}, "structure": {"cell": {"a": 5.661, "c": 7.043}, "sites": [["Ni", "9d", 0.7436, 0, 0], ["S", "6c", 0, 0, 0.2476]], "relaxed_in": "PBE+D3", "starting_structure": "a measured one from the Crystallography Open Database", "before_relaxation": {"space_group": "R32", "cell": {"a": 5.746, "c": 7.135}, "sites": [["Ni", "9d", 0.747, 0, 0], ["S", "6c", 0, 0, 0.245]]}}, "measured": ["Measured at an unlisted temperature: a = 5.746 Å and c = 7.135 Å (Fleet, American Mineralogist 62, 341, 1977; COD 9000564). The relaxed volume is 4.2% smaller. In the measured cell, the relaxed fractional coordinates put every atom within 0.02 Å of its measured place."], "notes_on_the_results": {"notes": ["Relaxed Ni₃S₂: space group R32, 5 atoms in the primitive cell, 13.03 Å³ per atom, 6.12 g/cm³", "Neighbours: Ni has 4 S (2 at 2.22 and 2 at 2.27 Å) and 4 Ni (2 at 2.47 and 2 at 2.51 Å) [NiS₄ tetrahedron, angles 100 to 127°]. S has 6 Ni (3 at 2.22 and 3 at 2.27 Å).", "Formation energy: −0.431 eV per atom, from ferromagnetic fcc Ni (space group Fm-3m) and orthorhombic S₈ (space group Fddd).", "D3's coefficients for Ni aren't steady in this crystal. As its lengths go from 85% to 102%, their change moves D3's energy by 14.3 meV per atom, by the program s-dftd3. In our tests of HSE06+D3, crystals in which it moved by over 8 meV per atom typically came out 2% larger in volume than in r²SCAN+rVV10, and others 3% smaller. So this cell and its energy may be false.", "Magnetism: no moments. No lower state came from starting with parallel spins.", "Band gap (PBE+D3): none, so it is a metal. The density of states at the Fermi level, averaged over about 0.1 eV, is 0.40 per eV per atom."], "on_the_method": {"caveats": ["D3's coefficients for Ni aren't steady in this crystal. As its lengths go from 85% to 102%, their change moves D3's energy by 14.3 meV per atom, by the program s-dftd3. In our tests of HSE06+D3, crystals in which it moved by over 8 meV per atom typically came out 2% larger in volume than in r²SCAN+rVV10, and others 3% smaller. So this cell and its energy may be false.", "D3's coefficients change steeply with this crystal's size, which may have given it a false cell, energy, modulus or magnetic order."]}}, "run_times": {"this_calculation": ["The learned potential PET-OMat, first guess at the structure, which DFT may not use (5 atoms): 16 s on 4 vCPUs (Intel Xeon).", "PBE+D3 single point, 5 runs (5 atoms): from 4 s (500 k-points, light settings) to 19 s (500 k-points, spin-polarised, light settings) on 4 vCPUs (Intel Xeon), summing to 51 s.", "PBE+D3 relaxation (5 atoms, 9×9×9 k-mesh, 5 steps): 35 s on 4 vCPUs (Intel Xeon).", "PBE+D3 single point with band energies (5 atoms, 686 k-points, bands at 371 k-points): 21 s on 4 vCPUs (Intel Xeon).", "s-dftd3, D3 dispersion energies at several volumes (5 atoms): 1 s on 4 vCPUs (Intel Xeon).", "Together these used 8.3 vCPU-minutes."]}}